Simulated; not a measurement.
{"formula": "LaPt2Al", "space_group": "Pnma", "property": "electric field gradients and quadrupole couplings", "method": {"name": "r²SCAN", "program": "dft", "known_error": "These runs use's own PAW data, which differ from the ground state's."}, "notes": ["The gradients are for atoms at rest. Vzz is the tensor's principal value of largest size. A coupling is the size of eQVzz/h, for the isotope's tabulated quadrupole moment Q (Stone, IAEA, INDC(NDS)-0833, 2021). A site's number counts its element's sites in the structure's order.", "Spin–orbit coupling is left out, which can move the gradients at and beside Pt. In our tests it moved some heavy elements' by next to nothing, and Bi's in Bi₂Se₃ by over half."], "caution": "Some of these results are doubtful; see the notes after them.", "values": {"sites": {"La": {"Vzz_1e21_V_per_m2": -3.12, "asymmetry": 0.43, "isotope": "139La", "quadrupole_coupling_size_MHz": 15.5, "highest_NQR_line_MHz": 3.27}, "Pt1": {"Vzz_1e21_V_per_m2": -34.0, "asymmetry": 0.8, "Vzz_axis": "towards a neighbouring Al"}, "Pt2": {"Vzz_1e21_V_per_m2": 27.8, "asymmetry": 0.39, "Vzz_axis": "at 85° to its shortest bond (to Al)"}, "Al": {"Vzz_1e21_V_per_m2": 1.49, "asymmetry": 0.64, "isotope": "27Al", "quadrupole_coupling_size_MHz": 5.28, "highest_NQR_line_MHz": 1.48}}}, "structure": {"cell": {"a": 7.343, "b": 4.252, "c": 10.651}, "sites": [["La", "4c", 0.1541, 0.25, 0.141], ["Pt", "4c", 0.1359, 0.25, 0.8044], ["Pt", "4c", 0.213, 0.25, 0.4378], ["Al", "4c", 0.4686, 0.25, 0.8991]], "relaxed_in": "r²SCAN", "starting_structure": "a calculated one from the Open Quantum Materials Database"}, "ground_state": {"method": "r²SCAN", "program": "dft", "energy_above_hull_meV_per_atom": 0, "magnetic_order": "none"}, "notes_on_the_results": {"notes": ["By Löwdin's projections in the DFT code, Pt1's d orbitals hold 9.07 electrons, and dxy + dx²−y² − (dxz + dyz)/2 − dz² is +0.04, with z along the axis of Vzz; Pt2's d orbitals hold 9.09 electrons, and dxy + dx²−y² − (dxz + dyz)/2 − dz² is −0.09, with z along the axis of Vzz. These counts move charge from anions to cations, so they compare only between sites with like neighbours, and to about 0.03 electron. A positive imbalance makes Vzz more positive, but uneven p orbitals, which aren't counted, often outweigh it.", "The gradient at Pt1 and Pt2 is what is left of large parts that cancel.", "At La and Al, a coarser mesh of k-points may change the gradient by up to a quarter, or by 0.04 × 10²¹ V/m² where it is small.", "We haven't compared a gradient at Pt1 and Pt2 with measurement, so the known error doesn't cover it."]}, "run_times": {"this_property": ["r²SCAN single point with electric field gradients (16 atoms, 600 k-points): 3.1 min on 4 vCPUs (Intel Xeon).", "r²SCAN single point with electric field gradients on a coarser k-mesh as a check (16 atoms, 270 k-points): 2.4 min on 4 vCPUs (Intel Xeon).", "r²SCAN single point (16 atoms, 270 k-points): 20 s on 16 vCPUs (AMD EPYC).", "Together these used 27 vCPU-minutes."]}}